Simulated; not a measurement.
{"material": "amorphous MgSrO₂ on monolayer WSe₂", "family": "amorphous insulators on monolayer channels", "design": {"channel": "WSe2", "host": "Sr", "guest": "Mg", "share": 0.5, "nitrogen": 0}, "what": "one periodic stack of amorphous MgSrO₂ and monolayer WSe₂, with two interfaces", "formula": "Mg34Sr34W12H8O72Se24", "method": "A stack is periodic, with one perfect trigonal prismatic sheet of 12 formula units between the two faces of a film of the insulator. The film was melted and quenched alone by the learned potential PET-MAD, with every mass set to 25 u, and four hydrogens on each face, which extra anions balance (two H₂O in an oxide). Restraints kept it within 21 Å, the anions apart, and each hydrogen on an anion near its face. That potential, with D3's dispersion, laid the sheet on the film and set the stack's height. Then r²SCAN+rVV10 relaxed its atoms for up to about eight steps at Γ, and r²SCAN at one other k-point lined up the sheet and the film's middle by the potentials at their atoms. The insulator's edges are medians over 6 cells of the glass alone, which PET-MAD quenched and r²SCAN relaxed. They are from PBE0 with 1/ε∞ of exact exchange, in one snapshot of PET-MAD's zero-point and 300 K vibrations. The sheet is cut from the 2H crystal, as r²SCAN+rVV10 relaxes that. Its edges are the free sheet's in HSE06, each moved as spin–orbit coupling moves r²SCAN's. The code is our DFT code, but for the crystal, the spin–orbit shifts and the glass's ε∞, which are VASP's.", "check_against_measurements": {"summary": "This method failed its check, against 20 barriers for holes by photoemission on MoS₂ and WS₂ of one or more layers. A change of insulator was 1.31 eV off (root mean square), where 0.5 was allowed and predicting no change gives 1.28. The values were 1.0 eV off, and the worst, one each of TiO₂ and ZnO, 2.5 eV. Three changes of channel on silica were 0.95 eV off, against 0.57. Six conduction edges by internal photoemission were from 0.4 eV too low to 1.4 eV too high. These figures are from before hydrogen was tethered to the anions in the melt. The channel's gap, which the barrier for electrons subtracts, is unchecked, as are the density, the permittivity and the bonds.", "properties": {}}, "caveats": ["The barriers rest on the dipoles of the film's faces, which the potential and the assumed amount of hydrogen set, and the standard errors leave that out. The potential feels no long-range field, and nothing keeps a film unpolarised. So a stack's barriers are for the film's middle, between faces whose own can differ by 2 eV. An insulator that is grown on a sheet may meet it quite differently, and its screening of the sheet's gap isn't included.", "A stack has a gap if r²SCAN gives it over 0.3 eV at its one k-point. The others are averaged in, and the mean is unsound if they are the majority.", "By our own rule, a cell is partly crystallised if its cations' strongest Bragg peak is over half a perfect crystal's. Glassy ones have 0.15 to 0.4 of it, and some lie between.", "The hybrid's gaps of these glasses can miss those of real films by about 2 eV either way. Silica's is 9.9 eV against a measured 8.9 (Afanas'ev and Stesmans, 2000).", "The quick quench leaves defects in some films, such as molecules of water, or silicon with under four anions."], "this_stack": {"electron_barrier_ev": 2.468, "hole_barrier_ev": 0.689, "r2scan_gap_at_one_k_point_ev": 0.948}, "mean_of_all_stacks": {"electron_barrier_ev": 2.59, "hole_barrier_ev": 0.567, "percent_with_a_gap": 87.5}, "partly_crystallised": false, "strongest_bragg_peak_of_the_cations": 0.194, "closest_pair_across_without_hydrogen": {"atoms": "Se–O", "angstrom": 2.96}, "hydrogens_on_no_anion": 0, "oxygens_with_two_or_more_hydrogens": 0, "quench_ps": 15.3, "structure_from_learned_potential": {"lattice_angstrom": [[11.424, 0.0, 0.0], [-5.712, 9.894, 0.0], [0.0, 0.0, 26.978]], "sites_fractional": [["W", 0.1531, 0.6609, 0.0433], ["Se", 0.8225, 0.3288, 0.9806], ["Se", 0.8222, 0.3298, 0.1046], ["W", 0.3195, 0.9939, 0.0427], ["Se", 0.988, 0.6616, 0.9807], ["Se", 0.9852, 0.6604, 0.1033], ["W", 0.1539, 0.1602, 0.0426], ["Se", 0.8228, 0.8296, 0.9809], ["Se", 0.8224, 0.8284, 0.1049], ["W", 0.3224, 0.4966, 0.0425], ["Se", 0.9883, 0.1619, 0.9812], ["Se", 0.9906, 0.1629, 0.1052], ["W", 0.4881, 0.8293, 0.0436], ["Se", 0.154, 0.4954, 0.9821], ["Se", 0.1554, 0.4946, 0.1046], ["W", 0.4892, 0.3296, 0.0414], ["Se", 0.1549, 0.9947, 0.9805], ["Se", 0.1545, 0.9951, 0.1046], ["W", 0.6564, 0.6628, 0.0426], ["Se", 0.3205, 0.3282, 0.9808], ["Se", 0.3213, 0.3281, 0.1029], ["W", 0.8246, 0.9961, 0.0437], ["Se", 0.4901, 0.665, 0.9819], ["Se", 0.489, 0.6621, 0.1043], ["W", 0.6576, 0.1642, 0.0426], ["Se", 0.3183, 0.8262, 0.9828], ["Se", 0.3203, 0.8285, 0.105], ["W", 0.82, 0.4943, 0.042], ["Se", 0.4881, 0.1599, 0.9809], ["Se", 0.4889, 0.162, 0.1022], ["W", 0.9885, 0.829, 0.0425], ["Se", 0.6552, 0.4965, 0.9799], ["Se", 0.6536, 0.4941, 0.1038], ["W", 0.9877, 0.328, 0.0431], ["Se", 0.6585, 0.9964, 0.9833], ["Se", 0.6565, 0.9973, 0.1047], ["Mg", 0.8133, 0.3019, 0.5122], ["Mg", 0.6374, 0.6468, 0.6382], ["O", 0.3802, 0.4741, 0.2281], ["O", 0.32, 0.591, 0.5704], ["Mg", 0.6886, 0.3357, 0.2815], ["Mg", 0.4809, 0.7285, 0.8742], ["Sr", 0.7177, 0.1948, 0.7445], ["Sr", 0.9667, 0.8945, 0.6878], ["Mg", 0.2436, 0.6113, 0.4127], ["O", 0.1165, 0.4433, 0.6611], ["Mg", 0.4433, 0.6148, 0.7209], ["Sr", 0.8588, 0.4754, 0.8237], ["O", 0.0613, 0.9282, 0.607], ["O", 0.8144, 0.3314, 0.6685], ["O", 0.0726, 0.8509, 0.5011], ["Sr", 0.6133, 0.4768, 0.4836], ["O", 0.4486, 0.5098, 0.66], ["O", 0.7559, 0.3092, 0.3456], ["Mg", 0.7531, 0.6521, 0.7466], ["O", 0.0138, 0.568, 0.7462], ["O", 0.4357, 0.1623, 0.7387], ["Sr", 0.8191, 0.8304, 0.5551], ["Mg", 0.0639, 0.0451, 0.2509], ["Sr", 0.4906, 0.8549, 0.6056], ["O", 0.9805, 0.2894, 0.7622], ["Sr", 0.7443, 0.539, 0.3611], ["O", 0.361, 0.7086, 0.6822], ["O", 0.5042, 0.2395, 0.504], ["Mg", 0.9785, 0.4069, 0.7105], ["O", 0.5276, 0.2485, 0.6222], ["O", 0.7133, 0.0031, 0.7729], ["Sr", 0.8642, 0.7255, 0.24], ["O", 0.0908, 0.3868, 0.2861], ["Mg", 0.1419, 0.8479, 0.5655], ["Sr", 0.0075, 0.6318, 0.4667], ["Sr", 0.9569, 0.972, 0.3483], ["O", 0.4614, 0.5815, 0.466], ["Mg", 0.2172, 0.867, 0.2494], ["O", 0.5942, 0.0221, 0.6755], ["O", 0.0796, 0.5975, 0.3849], ["Mg", 0.067, 0.7463, 0.7781], ["Sr", 0.9296, 0.3546, 0.4046], ["Mg", 0.61, 0.8195, 0.7906], ["Mg", 0.8484, 0.8475, 0.8375], ["O", 0.1787, 0.8794, 0.7214], ["O", 0.9145, 0.7324, 0.3997], ["O", 0.7778, 0.6282, 0.6761], ["O", 0.002, 0.3884, 0.535], ["O", 0.9976, 0.3486, 0.8658], ["O", 0.6989, 0.1668, 0.5686], ["O", 0.0747, 0.8911, 0.2825], ["Mg", 0.7354, 0.0401, 0.5252], ["Sr", 0.5065, 0.4927, 0.8302], ["Sr", 0.9899, 0.1331, 0.4613], ["Sr", 0.3535, 0.2042, 0.3453], ["Sr", 0.417, 0.3604, 0.5811], ["Mg", 0.1422, 0.314, 0.3471], ["O", 0.1749, 0.1814, 0.2043], ["Sr", 0.3019, 0.0644, 0.6511], ["O", 0.7742, 0.1544, 0.4658], ["O", 0.6414, 0.6738, 0.2918], ["O", 0.651, 0.7472, 0.8496], ["O", 0.6844, 0.8313, 0.627], ["Sr", 0.2231, 0.411, 0.4985], ["Sr", 0.3715, 0.6442, 0.2923], ["Sr", 0.8445, 0.1686, 0.2956], ["Mg", 0.6548, 0.1868, 0.6378], ["O", 0.1188, 0.0287, 0.4129], ["Mg", 0.4357, 0.8967, 0.3478], ["Mg", 0.5293, 0.9949, 0.2431], ["O", 0.9162, 0.0741, 0.5539], ["Sr", 0.2816, 0.0666, 0.4753], ["O", 0.3443, 0.9667, 0.5768], ["O", 0.9088, 0.7686, 0.7873], ["O", 0.5344, 0.8281, 0.2209], ["O", 0.3451, 0.4603, 0.7662], ["O", 0.6879, 0.1941, 0.2345], ["Mg", 0.4047, 0.4847, 0.3989], ["O", 0.7961, 0.4269, 0.4665], ["O", 0.4158, 0.7285, 0.3799], ["Mg", 0.4116, 0.6915, 0.5093], ["O", 0.3949, 0.0194, 0.3872], ["Mg", 0.3026, 0.5439, 0.6386], ["Mg", 0.5102, 0.1403, 0.5586], ["Mg", 0.7074, 0.9305, 0.69], ["Mg", 0.1412, 0.5716, 0.5526], ["O", 0.9022, 0.0633, 0.6912], ["O", 0.06, 0.6594, 0.5867], ["O", 0.6752, 0.2395, 0.8273], ["O", 0.2112, 0.2068, 0.5197], ["Mg", 0.2471, 0.0427, 0.7668], ["Mg", 0.315, 0.8363, 0.8474], ["Mg", 0.2008, 0.3191, 0.2534], ["O", 0.667, 0.4771, 0.7794], ["O", 0.1978, 0.4143, 0.4119], ["Sr", 0.6184, 0.833, 0.432], ["O", 0.2186, 0.2162, 0.6298], ["O", 0.4179, 0.7572, 0.8057], ["O", 0.1293, 0.6958, 0.8375], ["Sr", 0.1375, 0.6815, 0.6712], ["O", 0.6625, 0.5709, 0.5722], ["Mg", 0.6731, 0.8511, 0.2717], ["Sr", 0.4179, 0.9093, 0.7395], ["O", 0.3406, 0.992, 0.8148], ["Sr", 0.9414, 0.2362, 0.6151], ["O", 0.3782, 0.0103, 0.2225], ["Sr", 0.1401, 0.2246, 0.8427], ["O", 0.6003, 0.9576, 0.3062], ["O", 0.119, 0.1054, 0.7641], ["O", 0.9522, 0.1728, 0.3726], ["O", 0.6369, 0.7381, 0.7326], ["Sr", 0.1787, 0.2884, 0.7082], ["Mg", 0.9738, 0.8702, 0.448], ["O", 0.5186, 0.3935, 0.4012], ["O", 0.2765, 0.7916, 0.3021], ["O", 0.4879, 0.9007, 0.8875], ["O", 0.2272, 0.6424, 0.4848], ["O", 0.0778, 0.7035, 0.2155], ["O", 0.5144, 0.3217, 0.2784], ["Sr", 0.0381, 0.5604, 0.2929], ["Mg", 0.0989, 0.1008, 0.5756], ["O", 0.8654, 0.9635, 0.2625], ["O", 0.8175, 0.5275, 0.2781], ["Sr", 0.3936, 0.2135, 0.2044], ["O", 0.3526, 0.4359, 0.3282], ["Sr", 0.7635, 0.1106, 0.8639], ["Mg", 0.9233, 0.0907, 0.7649], ["O", 0.3358, 0.5344, 0.8769], ["Sr", 0.605, 0.2071, 0.4211], ["O", 0.1476, 0.1718, 0.3061], ["O", 0.9208, 0.0379, 0.8406], ["Sr", 0.1498, 0.8402, 0.3649], ["Sr", 0.1827, 0.5311, 0.8045], ["O", 0.5705, 0.8657, 0.5184], ["Sr", 0.8186, 0.5127, 0.6109], ["Mg", 0.5065, 0.4848, 0.2827], ["O", 0.8298, 0.8985, 0.4655], ["Mg", 0.4867, 0.1809, 0.8141], ["Sr", 0.5469, 0.3813, 0.7036], ["O", 0.3825, 0.2531, 0.8536], ["H", 0.3947, 0.4998, 0.1939], ["H", 0.0917, 0.6679, 0.1854], ["H", 0.7174, 0.2243, 0.2012], ["H", 0.5237, 0.7934, 0.1879], ["H", 0.4891, 0.9364, 0.9197], ["H", 0.2978, 0.5047, 0.9093], ["H", 0.3799, 0.2159, 0.8858], ["H", 0.0202, 0.3865, 0.8987]]}, "structure_after_r2scan": {"lattice_angstrom": [[11.424, 0.0, 0.0], [-5.712, 9.894, 0.0], [0.0, 0.0, 26.978]], "sites_fractional": [["W", 0.1469, 0.6552, 0.0477], ["Se", 0.8162, 0.3215, 0.9843], ["Se", 0.8157, 0.3236, 0.1085], ["W", 0.3127, 0.9871, 0.0471], ["Se", 0.9822, 0.6559, 0.9843], ["Se", 0.9771, 0.6538, 0.1077], ["W", 0.1479, 0.1548, 0.0467], ["Se", 0.8167, 0.8242, 0.9849], ["Se", 0.816, 0.8215, 0.1092], ["W", 0.3151, 0.4888, 0.0465], ["Se", 0.9818, 0.1553, 0.9848], ["Se", 0.9856, 0.1561, 0.1105], ["W", 0.4811, 0.824, 0.0479], ["Se", 0.147, 0.4889, 0.9859], ["Se", 0.1487, 0.4881, 0.1093], ["W", 0.4814, 0.3233, 0.045], ["Se", 0.1487, 0.9888, 0.9843], ["Se", 0.148, 0.9897, 0.1095], ["W", 0.6501, 0.6559, 0.0464], ["Se", 0.3131, 0.3221, 0.9838], ["Se", 0.3141, 0.3212, 0.1078], ["W", 0.8183, 0.9905, 0.048], ["Se", 0.4835, 0.6592, 0.9858], ["Se", 0.4825, 0.6549, 0.1081], ["W", 0.6505, 0.1567, 0.0466], ["Se", 0.3115, 0.8196, 0.9863], ["Se", 0.3134, 0.8229, 0.1103], ["W", 0.8134, 0.488, 0.0455], ["Se", 0.4811, 0.1534, 0.9844], ["Se", 0.4827, 0.1561, 0.1068], ["W", 0.9827, 0.8231, 0.0465], ["Se", 0.6482, 0.4901, 0.9832], ["Se", 0.6472, 0.4874, 0.108], ["W", 0.9815, 0.3203, 0.0473], ["Se", 0.6522, 0.9894, 0.9866], ["Se", 0.6504, 0.9915, 0.1095], ["Mg", 0.8159, 0.3067, 0.5101], ["Mg", 0.6375, 0.649, 0.6368], ["O", 0.3824, 0.4589, 0.2272], ["O", 0.3234, 0.5924, 0.57], ["Mg", 0.6878, 0.3293, 0.2818], ["Mg", 0.4816, 0.7386, 0.8748], ["Sr", 0.7101, 0.1975, 0.744], ["Sr", 0.9703, 0.9021, 0.6869], ["Mg", 0.2467, 0.6103, 0.4111], ["O", 0.1176, 0.4456, 0.6611], ["Mg", 0.444, 0.6184, 0.7211], ["Sr", 0.854, 0.4872, 0.8222], ["O", 0.0628, 0.9297, 0.6062], ["O", 0.8153, 0.3346, 0.6695], ["O", 0.0753, 0.8503, 0.4994], ["Sr", 0.6166, 0.4771, 0.483], ["O", 0.4494, 0.5119, 0.6608], ["O", 0.761, 0.3027, 0.3444], ["Mg", 0.751, 0.6573, 0.7459], ["O", 0.0145, 0.5696, 0.7474], ["O", 0.4441, 0.1648, 0.7383], ["Sr", 0.8202, 0.8328, 0.5536], ["Mg", 0.0612, 0.0397, 0.2474], ["Sr", 0.4908, 0.857, 0.6044], ["O", 0.9927, 0.2945, 0.7643], ["Sr", 0.7589, 0.5274, 0.3654], ["O", 0.3616, 0.7122, 0.6822], ["O", 0.5113, 0.2401, 0.5014], ["Mg", 0.9808, 0.4067, 0.712], ["O", 0.5305, 0.2521, 0.6208], ["O", 0.7159, 0.013, 0.7748], ["Sr", 0.8576, 0.7185, 0.2417], ["O", 0.0932, 0.3864, 0.283], ["Mg", 0.1432, 0.8494, 0.5646], ["Sr", 0.0143, 0.6327, 0.4653], ["Sr", 0.9595, 0.9689, 0.346], ["O", 0.4641, 0.5806, 0.4659], ["Mg", 0.2159, 0.8596, 0.2451], ["O", 0.5931, 0.0242, 0.6747], ["O", 0.082, 0.5967, 0.3827], ["Mg", 0.0674, 0.7513, 0.7781], ["Sr", 0.9361, 0.3513, 0.4032], ["Mg", 0.6118, 0.8284, 0.7913], ["Mg", 0.8512, 0.8551, 0.8366], ["O", 0.1827, 0.8818, 0.7221], ["O", 0.923, 0.7393, 0.3948], ["O", 0.778, 0.6324, 0.6758], ["O", 0.0037, 0.3937, 0.5333], ["O", 0.0015, 0.3565, 0.8681], ["O", 0.7029, 0.1706, 0.5676], ["O", 0.0762, 0.8878, 0.2781], ["Mg", 0.7387, 0.044, 0.5243], ["Sr", 0.5038, 0.5008, 0.8295], ["Sr", 0.9943, 0.1325, 0.4593], ["Sr", 0.3525, 0.2031, 0.3484], ["Sr", 0.4184, 0.3642, 0.5801], ["Mg", 0.1489, 0.3145, 0.3439], ["O", 0.1625, 0.1745, 0.1973], ["Sr", 0.3059, 0.0667, 0.6498], ["O", 0.7806, 0.1578, 0.4644], ["O", 0.638, 0.672, 0.2859], ["O", 0.6535, 0.7578, 0.8514], ["O", 0.6843, 0.8331, 0.6259], ["Sr", 0.2232, 0.4107, 0.4979], ["Sr", 0.3785, 0.6422, 0.2916], ["Sr", 0.844, 0.1657, 0.2941], ["Mg", 0.6579, 0.19, 0.6369], ["O", 0.1255, 0.0309, 0.4102], ["Mg", 0.4399, 0.8959, 0.346], ["Mg", 0.523, 0.9885, 0.241], ["O", 0.9203, 0.0776, 0.5521], ["Sr", 0.2849, 0.0669, 0.475], ["O", 0.3465, 0.9708, 0.575], ["O", 0.9063, 0.7683, 0.7878], ["O", 0.5315, 0.8247, 0.2183], ["O", 0.3408, 0.4658, 0.7673], ["O", 0.6808, 0.188, 0.2334], ["Mg", 0.4093, 0.4848, 0.3993], ["O", 0.8002, 0.4297, 0.4611], ["O", 0.4191, 0.7282, 0.3784], ["Mg", 0.4156, 0.6919, 0.5086], ["O", 0.3981, 0.0183, 0.385], ["Mg", 0.3044, 0.5479, 0.6385], ["Mg", 0.5139, 0.1433, 0.5573], ["Mg", 0.7074, 0.934, 0.6877], ["Mg", 0.1452, 0.5749, 0.5518], ["O", 0.9007, 0.0683, 0.69], ["O", 0.0636, 0.6618, 0.5865], ["O", 0.6793, 0.2502, 0.8276], ["O", 0.2152, 0.2073, 0.5186], ["Mg", 0.2511, 0.0477, 0.7659], ["Mg", 0.3144, 0.846, 0.8479], ["Mg", 0.1943, 0.3154, 0.2475], ["O", 0.6617, 0.4818, 0.7786], ["O", 0.198, 0.4116, 0.4111], ["Sr", 0.6215, 0.8324, 0.4312], ["O", 0.2223, 0.2177, 0.6288], ["O", 0.4192, 0.7665, 0.8073], ["O", 0.1294, 0.7047, 0.8387], ["Sr", 0.1365, 0.6816, 0.6715], ["O", 0.664, 0.5722, 0.5718], ["Mg", 0.6734, 0.8512, 0.2682], ["Sr", 0.4183, 0.9127, 0.739], ["O", 0.3419, 0.0055, 0.8179], ["Sr", 0.9437, 0.2408, 0.6134], ["O", 0.3736, 0.001, 0.214], ["Sr", 0.1441, 0.2396, 0.8347], ["O", 0.6014, 0.9566, 0.3034], ["O", 0.1199, 0.1055, 0.7598], ["O", 0.9591, 0.1714, 0.3691], ["O", 0.6369, 0.7454, 0.7336], ["Sr", 0.1838, 0.2942, 0.7064], ["Mg", 0.9787, 0.8706, 0.4457], ["O", 0.5255, 0.3958, 0.4003], ["O", 0.2827, 0.7924, 0.2983], ["O", 0.479, 0.9025, 0.8918], ["O", 0.2314, 0.6425, 0.4834], ["O", 0.0753, 0.6944, 0.2125], ["O", 0.5123, 0.312, 0.2805], ["Sr", 0.0398, 0.5588, 0.2918], ["Mg", 0.1015, 0.1027, 0.5746], ["O", 0.8659, 0.9623, 0.2602], ["O", 0.8158, 0.5216, 0.2786], ["Sr", 0.3869, 0.2084, 0.2091], ["O", 0.3565, 0.437, 0.3294], ["Sr", 0.7754, 0.1248, 0.8613], ["Mg", 0.9231, 0.0947, 0.763], ["O", 0.3394, 0.5458, 0.8798], ["Sr", 0.608, 0.2042, 0.42], ["O", 0.1572, 0.1735, 0.3], ["O", 0.9288, 0.0459, 0.8397], ["Sr", 0.1561, 0.8415, 0.362], ["Sr", 0.1816, 0.5387, 0.8059], ["O", 0.5755, 0.8669, 0.5175], ["Sr", 0.8214, 0.5166, 0.6107], ["Mg", 0.5095, 0.4791, 0.2849], ["O", 0.8344, 0.8983, 0.4635], ["Mg", 0.4909, 0.1929, 0.8141], ["Sr", 0.5517, 0.3843, 0.7014], ["O", 0.3832, 0.2639, 0.8525], ["H", 0.4076, 0.5007, 0.1952], ["H", 0.0956, 0.6479, 0.1873], ["H", 0.7099, 0.2202, 0.2002], ["H", 0.5175, 0.7861, 0.1858], ["H", 0.4848, 0.952, 0.9212], ["H", 0.2946, 0.5089, 0.9107], ["H", 0.3559, 0.1975, 0.8786], ["H", 0.0262, 0.3997, 0.9001]]}, "definitions": "The barrier for holes is the channel's valence edge less the insulator's, and that for electrons is the insulator's conduction edge less the channel's. By our own rule, the glass's valence edge passes over one filled level for every 20 anions, which in oxides usually puts it 0.2 to 0.7 eV under the highest, and with nitrogen can put it further. Its conduction edge passes over up to as many empty levels that are spread over fewer than ten atoms.", "run_times": ["r²SCAN and HSE06 on the channel in our DFT code, 2 runs (3 to 12 atoms): 24 to 45 s each on 16 vCPUs (AMD EPYC, Intel Xeon).", "melt, quench and vibrations of the glass with PET-MAD, 6 runs (116 atoms): 2,060 to 2,735 s each on 4 vCPUs (AMD EPYC).", "r²SCAN relaxation of the glass in our DFT code, 6 runs (116 atoms): 131 to 851 s each on 16 vCPUs (AMD EPYC).", "levels of the glass in our DFT code, once with HSE06 and twice with dielectric-dependent PBE0, 6 runs (116 atoms): 345 to 571 s each on 16 vCPUs (AMD EPYC, Intel Xeon).", "melt and quench of the film with PET-MAD, 16 runs (148 atoms): 2,002 to 3,001 s each on 4 vCPUs (AMD EPYC).", "relaxation of the sheet on the film with PET-MAD and D3, 16 runs (184 atoms): 338 to 1,171 s each on 4 vCPUs (AMD EPYC, Intel Xeon).", "r²SCAN+rVV10 relaxation of the stack in our DFT code, 16 runs (184 atoms): 111 to 440 s each on 16 vCPUs (AMD EPYC, Intel Xeon)."]}